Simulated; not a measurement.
{"material": "P6₃/mcm Ti₅Si₃(0001) on Fm-3m Pd(111)", "family": "joints between two conductors", "design": {"substrate": "Pd", "film": "Ti5Si3", "fit": 1}, "method": "One abrupt interface between two stoichiometric slabs in vacuum, at 0 K, with the film strained to the substrate. Indices are on the axes of each space group's standard setting. Each crystal was relaxed beforehand in r²SCAN+rVV10 in VASP. The learned potential PET-MAD ranked its faces and endings, and with D3 chose the arrangement, and but for magnetic metals and some other magnets set the film's thinning and inner displacements and each slab's far face, which DFT holds as they are. r²SCAN+rVV10 in our DFT code (PAW, 480 eV, dipole correction) relaxed up to 6 Å on each side of the interface, and the same atoms of each slab alone, for up to three pairs of endings. The values are those of the pair with the highest work of separation less the cost of its two cuts, which is the potential's less what the bare slabs gain in DFT.", "check_against_measurements": {"summary": "The works were compared with published values for 30 pairs. The 6 pairs of solid elements, whose values rest on estimated surface energies, were 0.27 J/m² off (root mean square), but the 24 of a metal on a carbide, nitride or boride, mostly measured as liquid drops and then raised by 28% (the median by which the solid metals' calculated surface energies exceed their liquids' measured surface tensions), were 1.3 J/m² too high on average, and their differences hardly beat predicting none (1.15 against 1.26 J/m²). The work functions of 41 faces, nearly all of elements, were 0.31 eV off, and 0.11 eV too low on average. Works between other compounds, and the distance, are unchecked. About a fifth of the library was added after this comparison: most of its magnets, ordered alloys and semimetals, every crystal of over 24 atoms, and those with Pr, Nd or a noble gas.", "properties": {"work of separation": {"bar": "missed, with an error in a change of 1.18 J/m², against a bar of 0.45 and 1.44 for predicting no change", "least_change_taken_as_resolved": "1.45 J/m²"}, "contact potential": {"bar": "missed, with an error in a change of 0.41 eV, against a bar of 0.30 and 0.82 for predicting no change", "least_change_taken_as_resolved": "0.45 eV"}}}, "warnings": ["Nothing tests how far the two crystals would react in time, or whether this interface could be grown. Other faces, endings or oxygen contents can give very different values."], "caution": "Some of these results are doubtful; see the notes after them.", "substrate": {"formula": "Pd", "space_group": "Fm-3m", "lattice_lengths_A": [3.897, 3.897, 3.897], "face": "(111)", "cells_in_the_ending": 1, "outer_planes_before_relaxing": "Pd, Pd at 2.3 Å", "bare_work_function_eV": 5.33}, "film": {"formula": "Ti5Si3", "space_group": "P6_3/mcm", "lattice_lengths_A": [7.44, 7.44, 5.104], "face": "(0001)", "cells_in_the_ending": 1, "outer_planes_before_relaxing": "Ti, Ti₃Si₃ at 1.3 Å, Ti₂ at 2.6 Å (the cut goes through a plane of Ti₂, and leaves it partly filled, with Ti)", "on_the_relaxed_bare_face": "each element's outermost atom lies at a depth of 0.0 Å for Ti and 1.1 Å for Si", "note": "The lattice lengths are the unstrained crystal's, and the bare levels the strained film's.", "bare_work_function_eV": 3.16}, "fit": "1 cell of Ti₅Si₃(0001) on 7 of Pd(111), with [2-1-10] along [2-31], in 46.0 Å² and 82 atoms; the film is strained by −2.0% and −2.0% in the plane and +1.0% along its normal", "values": {"work_of_separation_J_per_m2": 4.97, "shortest_distance_across_A": 2.39, "contact_potential_eV": -2.17}, "standard_errors": {"work_of_separation_J_per_m2": 0.1, "contact_potential_eV": 0.17, "shortest_distance_across_A": 0.01}, "definitions": {"work_of_separation_J_per_m2": "The energy to part the interface into two relaxed slabs, with the film still strained.", "shortest_distance_across_A": "The shortest distance between an atom of the substrate and one of the film.", "contact_potential_eV": "The film's work function less the substrate's, on the bare faces that join.", "standard_errors": "Rough allowances for tied endings, a field in a slab, charge in r²SCAN's bands or a semimetal's gap on the k-mesh. They aren't statistical, and leave out the method's own error."}, "search": ["the learned potential PET-MAD, with D3's dispersion, relaxed 64 placings of 3 pairs of endings, and has a work of separation of 5.28 J/m² for this one", "Ti₅Si₃ ends, before relaxing and in one cell of its face, in Ti, Ti₃Si₃ at 1.3 Å, Ti₂ at 2.6 Å (the cut goes through a plane of Ti₂, and leaves it partly filled, with Ti)"], "other_endings": ["in the same DFT with Ti₅Si₃ ending in Ti₂, Ti₃Si₃ at 1.3 Å, Ti₂ at 2.6 Å, which ranks 0.15 J/m² behind: contact potential −2.51 eV and work of separation 4.78 J/m², with a bare work function of 2.82 eV for Ti₅Si₃ and Ti–Pd nearest across (its joined cell's furthest atom, of Pd, moved 0.91 Å)", "in the same DFT with Ti₅Si₃ ending in Ti₃Si₃, Ti₂ at 1.3 Å, Ti₃Si₃ at 2.6 Å, which ranks 0.27 J/m² behind: contact potential −0.91 eV and work of separation 4.63 J/m², with a bare work function of 4.42 eV for Ti₅Si₃ and Si–Pd nearest across (its joined cell's furthest atom, of Pd, moved 0.64 Å)", "another pair of endings ties with the first, in this ranking or in the potential's alone, so its values could have come first"], "bonding": "shortest distance across 2.39 Å (Ti–Pd, the film's atom first); contacts within 1.17 times their covalent radii and 0.7 Å of both atoms' shortest: Ti–Pd 43.4 per nm² at 2.39–3.00 Å, Si–Pd 19.5 per nm² at 2.45–2.81 Å", "structure": {"cell_A": [[-1.378, 7.16, 0.0], [-5.512, -4.773, 0.0], [0.0, 0.0, 38.4]], "symbols": "Pd Pd Pd Pd Pd Pd Pd Pd Pd Pd Pd Pd Pd Pd Pd Pd Pd Pd Pd Pd Pd Pd Pd Pd Pd Pd Pd Pd Pd Pd Pd Pd Pd Pd Pd Pd Pd Pd Pd Pd Pd Pd Ti Ti Ti Ti Si Si Si Ti Ti Ti Ti Ti Si Si Si Ti Ti Ti Ti Ti Si Si Si Ti Ti Ti Ti Ti Si Si Si Ti Ti Ti Ti Ti Si Si Si Ti", "substrate_atoms": 42, "positions_from_the_learned_potential_A": [[-2.75, -1.59, 6.66], [-4.13, -0.8, 8.92], [-5.51, 0.0, 11.14], [-2.75, -1.61, 13.4], [-4.1, -0.7, 15.57], [-4.58, -1.99, 17.73], [-4.13, 0.8, 6.66], [-5.51, 1.59, 8.92], [0.0, 0.0, 11.14], [-4.13, 0.81, 13.35], [-5.61, 1.56, 15.57], [-5.51, 0.01, 19.12], [-1.38, 0.8, 6.66], [-2.75, 1.59, 8.92], [-4.13, 2.39, 11.14], [-1.38, 0.8, 13.37], [-2.72, 1.6, 15.63], [-2.6, -0.23, 18.13], [-2.75, 3.18, 6.66], [-4.13, 3.97, 8.92], [-4.13, -2.39, 11.14], [-2.77, 3.19, 13.4], [-4.13, 3.98, 15.86], [-4.25, 1.83, 17.74], [-5.51, 3.18, 6.66], [-5.51, -3.19, 8.92], [-1.38, 2.39, 11.14], [-5.5, 3.2, 13.4], [-5.52, -3.22, 15.62], [-5.39, -4.51, 18.14], [-5.51, -1.59, 6.66], [-1.38, 3.97, 8.92], [-2.76, 4.77, 11.14], [-5.5, -1.6, 13.35], [-1.3, 3.9, 15.57], [-1.67, 2.38, 18.14], [-1.38, 5.57, 6.66], [-1.38, -0.8, 8.92], [-2.76, 0.0, 11.14], [-1.39, 5.56, 13.35], [-1.4, -0.77, 15.62], [-2.2, 4.97, 17.73], [-4.14, 4.0, 31.74], [-2.44, 6.23, 30.32], [-3.05, 1.41, 30.32], [-5.54, -2.81, 30.32], [-1.94, 3.65, 30.57], [-5.53, 2.26, 30.57], [-3.56, -1.09, 30.57], [-5.51, 0.02, 29.35], [-4.14, 3.99, 29.21], [-1.73, 2.59, 27.94], [-6.55, 2.61, 27.93], [-2.74, -0.38, 27.94], [-2.2, 5.15, 27.91], [-4.1, 1.74, 27.91], [-4.73, -2.07, 27.91], [-4.14, 3.99, 26.65], [-5.51, 0.02, 26.64], [-2.41, 6.19, 25.36], [-3.09, 1.4, 25.36], [-5.52, -2.77, 25.36], [-1.92, 3.63, 25.36], [-5.56, 2.26, 25.36], [-3.54, -1.07, 25.36], [-5.51, 0.02, 24.09], [-4.13, 3.99, 24.08], [-1.71, 2.59, 22.76], [-6.56, 2.59, 22.76], [-2.75, -0.37, 22.76], [-2.23, 5.15, 22.81], [-4.08, 1.76, 22.8], [-4.71, -2.1, 22.8], [-4.13, 3.99, 21.47], [-5.51, 0.02, 21.58], [-2.43, 6.19, 20.23], [-3.09, 1.42, 20.24], [-5.51, -2.78, 20.23], [-1.93, 3.66, 20.22], [-5.52, 2.25, 20.23], [-3.57, -1.09, 20.23], [-4.14, 4.0, 18.73]], "relaxed_positions_A": [[-2.75, -1.59, 6.66], [-4.13, -0.8, 8.92], [-5.51, 0.0, 11.14], [-2.74, -1.61, 13.42], [-4.1, -0.71, 15.57], [-4.58, -1.95, 17.77], [-4.13, 0.8, 6.66], [-5.51, 1.59, 8.92], [0.0, 0.0, 11.14], [-4.13, 0.81, 13.36], [-5.59, 1.58, 15.58], [-5.51, 0.01, 19.2], [-1.38, 0.8, 6.66], [-2.75, 1.59, 8.92], [-4.13, 2.39, 11.14], [-1.38, 0.8, 13.39], [-2.73, 1.59, 15.65], [-2.58, -0.24, 18.16], [-2.75, 3.18, 6.66], [-4.13, 3.97, 8.92], [-4.13, -2.39, 11.14], [-2.78, 3.18, 13.42], [-4.13, 3.98, 15.91], [-4.27, 1.81, 17.77], [-5.51, 3.18, 6.66], [-5.51, -3.19, 8.92], [-1.38, 2.39, 11.14], [-5.5, 3.21, 13.42], [-5.52, -3.19, 15.65], [-5.38, -4.48, 18.16], [-5.51, -1.59, 6.66], [-1.38, 3.97, 8.92], [-2.76, 4.77, 11.14], [-5.5, -1.59, 13.36], [-1.32, 3.92, 15.58], [-1.68, 2.36, 18.16], [-1.38, 5.57, 6.66], [-1.38, -0.8, 8.92], [-2.76, 0.0, 11.14], [-1.39, 5.56, 13.36], [-1.38, -0.77, 15.65], [-2.17, 4.96, 17.77], [-4.14, 4.0, 31.8], [-2.44, 6.23, 30.37], [-3.05, 1.41, 30.38], [-5.54, -2.81, 30.38], [-1.94, 3.65, 30.63], [-5.53, 2.26, 30.63], [-3.56, -1.09, 30.63], [-5.52, 0.01, 29.41], [-4.14, 3.99, 29.27], [-1.73, 2.59, 27.99], [-6.56, 2.61, 27.99], [-2.75, -0.38, 27.99], [-2.2, 5.15, 27.97], [-4.1, 1.73, 27.97], [-4.73, -2.07, 27.97], [-4.14, 3.99, 26.71], [-5.51, 0.02, 26.7], [-2.41, 6.19, 25.42], [-3.09, 1.4, 25.42], [-5.52, -2.78, 25.42], [-1.92, 3.63, 25.42], [-5.56, 2.26, 25.42], [-3.55, -1.07, 25.42], [-5.51, 0.01, 24.15], [-4.14, 3.99, 24.13], [-1.71, 2.59, 22.81], [-6.56, 2.59, 22.81], [-2.76, -0.37, 22.81], [-2.23, 5.16, 22.86], [-4.08, 1.76, 22.86], [-4.72, -2.1, 22.86], [-4.13, 3.99, 21.49], [-5.51, 0.01, 21.64], [-2.41, 6.17, 20.31], [-3.11, 1.41, 20.31], [-5.5, -2.77, 20.31], [-1.93, 3.64, 20.23], [-5.54, 2.26, 20.24], [-3.55, -1.09, 20.23], [-4.14, 3.99, 18.74]], "largest_force_eV_per_A": 0.016}, "notes_on_the_results": {"warnings": ["The joined cell has rearranged, moving an atom of Pd in Pd by 1.3 Å, and another search could end elsewhere."]}, "run_times": ["structure search with the learned potential PET-MAD and D3 (82 atoms): 196 s on 16 vCPUs (AMD EPYC).", "r²SCAN+rVV10 relaxation of a slab in our DFT code, 7 runs (40 to 82 atoms): 33 to 390 s each on 16 vCPUs (AMD EPYC, Intel Xeon).", "r²SCAN+rVV10 single point of a slab in our DFT code, 7 runs (40 to 82 atoms): 46 to 347 s each on 16 vCPUs (AMD EPYC, Intel Xeon)."]}